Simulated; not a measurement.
{"formula": "Sc4C2BiSb", "space_group": "P-6m2", "property": "plasma frequency and Fermi velocity", "method": {"name": "r²SCAN", "program": "The DFT code and BoltzTraP2 26.3.1", "known_error": "In our tests on 28 metals, its plasma frequencies missed the measured ones by 13% in the median and were mostly too high, most of all in the magnets Fe and FeSn, at 1.7 and 2.6 times the measured."}, "notes": ["BoltzTraP2 interpolated the bands from 300 irreducible k-points. The sums over the Fermi surface are at 300 K, without spin–orbit coupling. The plasma frequency is Drude's, unscreened. All electrons are taken to have one mean free path λ, which isn't calculated. Correlations that make electrons heavier are left out."], "values": {"plasma_frequency_eV": 4.33, "rms_fermi_velocity_1e5_m_per_s": 7.06, "resistivity_times_mean_free_path_1e-16_ohm_m2": 22.4, "lowest_plasma_frequency_eV": 0.8, "highest_plasma_frequency_eV": 5.27, "resistivity_times_mean_free_path_along_best_axis_1e-16_ohm_m2": 15.4, "resistivity_times_mean_free_path_along_worst_axis_1e-16_ohm_m2": 272}, "structure": {"cell": {"a": 3.437, "c": 14.392}, "sites": [["Sc", "2g", 0, 0, 0.338], ["Sc", "2h", "1/3", "2/3", 0.173], ["C", "2i", "2/3", "1/3", 0.2537], ["Bi", "1a", 0, 0, 0], ["Sb", "1d", "1/3", "2/3", 0.5]], "relaxed_in": "r²SCAN", "starting_structure": "a calculated one from the Open Quantum Materials Database"}, "ground_state": {"method": "r²SCAN", "program": "dft", "energy_above_hull_meV_per_atom": 2, "magnetic_order": "none"}, "notes_on_the_results": {"notes": ["The plasma frequency is 5.27 eV in the ab plane and 0.80 along c, with a root mean square of 4.33. On their own k-mesh, these sums have 0.26 states per eV and atom at the Fermi level.", "The resistivity times λ is 15.4 × 10⁻¹⁶ Ω m² in the ab plane and 272 along c, with a harmonic mean of 22.4."]}, "run_times": {"this_property": ["r²SCAN single point with band energies, 2 runs (8 atoms, 432 k-points): 24 s (bands at 72 k-points) and 28 s (bands at 120 k-points) on 4 vCPUs (AMD EPYC).", "r²SCAN single point with band energies, 3 runs (8 atoms, 432 k-points): from 14 s (bands at 300 k-points) to 19 s (bands at 320 k-points) on 16 vCPUs (AMD EPYC), summing to 51 s.", "BoltzTraP2, band interpolation and Boltzmann transport, 3 runs (8 atoms, 5 bands): from 8 s (300 irreducible k-points) to 9 s (120 irreducible k-points) on 4 vCPUs (Intel Xeon), summing to 26 s.", "Together these used 19 vCPU-minutes."]}}